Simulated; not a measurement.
{"formula": "BiCdInCl6", "space_group": "P-31c", "property": "refractive index and optical absorption", "method": {"name": "r²SCAN+rVV10 by independent particles, moved to HSE06's gap, without excitons, local fields, phonons or spin–orbit coupling", "program": "dft", "known_error": "In our tests on 54 crystals with direct gaps over 1.2 eV, it missed the refractive index measured below the gap by 3% on average, while Abbe numbers were about a quarter too high, and absorption near the edge was often only half the measured."}, "notes": ["The onsets share the error of HSE06's gap. In our tests on 56 compounds of Tl, Pb or Bi, HSE06 without spin–orbit coupling missed the measured gap by 0.5 eV on average, and was usually too wide.", "Coordinates of k are in the reciprocal axes of the conventional cell.", "The remaining notes are on the crystal's structure and ground state.", "Without spin–orbit coupling, the gap in r²SCAN+rVV10 of a compound of Pb, Bi or Po can be far wider than the real one, as it is in PbTe and Bi₂Te₃.", "With spin–orbit coupling a gap in r²SCAN+rVV10 is usually too narrow, so it needn't be nearer the real one than the gap without."], "caution": "Some of these results are doubtful; see the notes after them.", "values": {"refractive_index_at_long_wavelengths": 2.0, "electronic_permittivity": 4.01, "refractive_index_at_589_nm": 2.09, "birefringence_at_long_wavelengths": 0.01, "birefringence_at_589_nm": 0.006, "abbe_number": 15, "onset_of_direct_absorption_at_1_per_μm_eV": 3.67, "onset_above_band_gap_eV": 0.12, "onset_of_direct_absorption_at_10_per_μm_eV": 3.82, "direct_absorption_at_589_nm_per_μm": 0, "efficiency_of_an_ideal_solar_cell_0.5_μm_thick_by_direct_absorption_percent": 0.6}, "structure": {"cell": {"a": 6.943, "c": 13.209}, "sites": [["Bi", "2c", "1/3", "2/3", 0.25], ["Cd", "2d", "2/3", "1/3", 0.25], ["In", "2b", 0, 0, 0], ["Cl", "12i", 0.0096, 0.3757, 0.6337]], "relaxed_in": "r²SCAN+rVV10", "starting_structure": "a calculated one from the Alexandria database"}, "ground_state": {"method": "r²SCAN+rVV10", "program": "dft", "energy_above_hull_meV_per_atom": 82, "magnetic_order": "none"}, "notes_on_the_results": {"notes": ["Every transition is moved up by 0.50 eV, which makes the least direct gap 3.67 eV, as in HSE06. The band gap in HSE06 is 3.54 eV, and without phonons nothing is absorbed between the two.", "The transition across r²SCAN+rVV10's least direct gap, at a point near k = (0.33, 0.33, 0.22), is allowed: its Kane energy 2|p|²/m is 1.17 eV, as a mean over polarisations (1.8 across c and 0.00 along c). That is summed over the 2 transitions within about 0.03 eV of the lowest.", "The polarisations' onsets lie close together: their spread, from where one reaches 1 per μm to where all do, is 0.01 eV.", "Up to 11 eV, the mean ε₂, smoothed by 0.1 eV, has peaks of 3.8 at 4.1 eV, 6.8 at 5.7 eV, 7.3 at 6.4 eV and 3.7 at 7.6 eV.", "Spin–orbit coupling, which is left out, narrows the least direct gap by 1.11 eV, and may move the onsets by as much. The Abbe number would be lower, with the edge so near to blue light. A solar cell's efficiency could be far from this one."]}, "run_times": {"this_property": ["HSE06 single point with band energies (18 atoms, 12 k-points, bands at 5 k-points): 69 s on 16 vCPUs (Intel Xeon).", "r²SCAN+rVV10 single point with independent-particle optics (18 atoms, 48 k-points, 187 bands, k·p interpolation between the k-points): 2.4 min on 4 vCPUs (Intel Xeon).", "r²SCAN+rVV10 single point with independent-particle optics (18 atoms, 48 k-points, 1 k-point for the optics, 40 empty bands): 44 s on 4 vCPUs (Intel Xeon).", "Together these used 31 vCPU-minutes."]}}